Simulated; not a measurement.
{"formula": "V2O5", "space_group": "C2/c", "property": "elastic stiffness", "method": {"name": "r²SCAN, from the stresses under strains of about 1% with the atoms relaxed, at 0 K", "program": "dft", "known_error": "In our tests of r²SCAN on semiconductors and insulators without moments, the bulk modulus was typically 6% from the measured one (167 crystals), and the shear modulus 4%, mostly too high (57)."}, "notes": ["The constants are the independent ones, in Voigt's notation, with x along a and y in the plane of a and b.", "The first three moduli are a polycrystal's, as Hill's means of Reuss's and Voigt's bounds, and they give the sound speeds and the Debye temperature. The hydrostatic bulk modulus is a single crystal's, in the limit of zero pressure. The minimum conductivity is Cahill's estimate of what vibrations alone would carry in the same solid fully disordered, at high temperature, and isn't the crystal's.", "An elastically stable crystal can still have unstable vibrations.", "The remaining notes are on the crystal's structure and ground state.", "A real form can lie above another if it is made at high pressure or temperature. DFT can also misrank two forms, as r²SCAN puts rutile above anatase, and hcp Co above bcc.", "The gap in r²SCAN is typically 20 to 30% too narrow, by our tests."], "caution": "The crystal's structure or ground state is in some doubt; see the notes after the results.", "values": {"bulk_modulus_GPa": 134, "shear_modulus_GPa": 64.7, "young_modulus_GPa": 167, "poisson_ratio": 0.29, "elastically_stable": true, "elastic_constants_GPa": {"C11": 361, "C12": 112, "C13": 87.5, "C22": 240, "C23": 73.6, "C33": 157, "C44": 41.8, "C55": 69.2, "C66": 73.0, "C15": -38.2, "C25": -0.5, "C35": -14.5, "C46": 8.9}, "density_g_per_cm3": 4.23, "hydrostatic_bulk_modulus_GPa": 123, "bulk_modulus_bounds_GPa": [123, 145], "shear_modulus_bounds_GPa": [60.3, 69.2], "universal_anisotropy_index": 0.91, "bulk_over_shear_modulus": 2.07, "young_moduli_along_x_y_z_GPa": [273, 186, 125], "linear_compressibilities_along_x_y_z_per_TPa": [1.09, 2.17, 4.89], "longitudinal_sound_speed_km_per_s": 7.22, "transverse_sound_speed_km_per_s": 3.91, "mean_sound_speed_km_per_s": 4.37, "debye_temperature_K": 599, "minimum_lattice_thermal_conductivity_W_per_m_K": 1.8}, "measured": ["Measured on V2O5 (Pmmn): bulk modulus 50 GPa.", "Measured on V2O5 (rhombic, Pmmn): density 3.357 g/cm³ (291 K).", "Measured on V2O5 (orthorhombic, Pmmn): density 3.35 g/cm³."], "structure": {"cell": {"a": 11.847, "b": 4.646, "c": 5.343, "beta": 103.85}, "sites": [["V", "8f", 0.1413, 0.2388, 0.24], ["O", "4e", 0, 0.1147, 0.25], ["O", "8f", 0.1094, 0.4375, 0.982], ["O", "8f", 0.2039, 0.0681, 0.6326]], "relaxed_in": "r²SCAN", "starting_structure": "a calculated one from the Materials Project"}, "ground_state": {"method": "r²SCAN", "program": "dft", "energy_above_hull_meV_per_atom": 49, "magnetic_order": "none"}, "notes_on_the_results": {"notes": ["The remaining notes are on the crystal's structure and ground state.", "The crystal lies 49 meV per atom above another structure of this formula, one from our own calculations in space group P4/n."]}, "run_times": {"this_property": ["r²SCAN relaxation in a fixed cell for the elastic constants, 9 runs (14 atoms, 128 k-points): from 12 s (3 steps) to 56 s (9 steps) on 16 vCPUs (AMD EPYC), summing to 4.8 min."]}}